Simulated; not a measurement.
{"formula": "CsCrAs2O7", "space_group": "P2_1/c", "property": "magnetic ground state among collinear orders", "method": {"name": "r²SCAN+U (U = 1 eV on Cr)", "program": "dft", "known_error": "On oxides and halides with a U in our tests, it told rightly whether a magnet has a net moment or is an antiferromagnet in 158 of 184, missed measured ordered moments by 0.3 μB on average, and gave an order to 10 of 11 that really have none. Its competing phases and elements may have used any of our builds. Put on one zero, their energies agreed within 0.13 meV per atom in nine of ten, but about one magnetic run in fifty ended in another state."}, "notes": ["The moments are spins alone, and a site's is that within a sphere whose radius is about 0.4 of its atom's shortest bond.", "In our tests on oxides, the gap in r²SCAN with a U missed measured ones by 0.5 eV on average, and was about as often too wide as too narrow."], "caution": "Some of these results are doubtful; see the notes after them.", "structure": {"cell": {"a": 7.94, "b": 10.115, "c": 8.685, "beta": 105.92}, "sites": [["Cs", "4e", 0.1792, 0.1965, 0.0441], ["Cr", "4e", 0.2393, 0.6009, 0.2668], ["As", "4e", 0.1358, 0.5895, 0.8408], ["As", "4e", 0.4304, 0.6315, 0.686], ["O", "4e", 0.0169, 0.5074, 0.276], ["O", "4e", 0.0968, 0.7404, 0.7587], ["O", "4e", 0.1523, 0.5804, 0.0334], ["O", "4e", 0.2956, 0.6054, 0.505], ["O", "4e", 0.3372, 0.5361, 0.8134], ["O", "4e", 0.3655, 0.075, 0.7817], ["O", "4e", 0.4414, 0.7116, 0.2531]], "relaxed_in": "r²SCAN+U (U = 1 eV on Cr)", "starting_structure": "a measured one from the Crystallography Open Database"}, "values": {"magnetic_order": "antiferromagnetic", "kind_of_order_is_decided_in_this_method": true, "net_moment_μB_per_formula_unit": 0.0, "site_moments_μB": {"Cr": [2.43, -2.43]}, "list_of_orders": [{"order": "the ground state's order (spins opposed in none of the Cr–Cr pairs at 5.29 Å, all at 5.34 Å and none at 5.52 Å)", "energy_meV_per_magnetic_atom": -1.0}, {"order": "spins opposed in all of the Cr–Cr pairs at 5.29 Å, none at 5.34 Å and all at 5.52 Å", "energy_meV_per_magnetic_atom": -0.6}, {"order": "spins opposed in all of the Cr–Cr pairs at 5.29 Å, none at 5.34 Å and none at 5.52 Å", "energy_meV_per_magnetic_atom": -0.6}, {"order": "spins opposed in half of the Cr–Cr pairs at 5.29 Å, all at 5.34 Å and none at 5.52 Å", "energy_meV_per_magnetic_atom": -0.4}, {"order": "parallel spins", "energy_meV_per_magnetic_atom": 0}]}, "ground_state": {"method": "r²SCAN+U", "program": "dft", "energy_above_hull_meV_per_atom": 0}, "notes_on_the_results": {"notes": ["By their coarse meshes of k-points, the list's energies can be several meV off.", "Spins are parallel out to 5.29 Å, and opposed in all of the Cr–Cr pairs at 5.34 Å and in none at 5.52 Å. The spins form (100) layers 3.6 to 4.0 Å apart, two up and two down.", "This is the lowest state found from 14 collinear starts. The list's distances and energies, per Cr, are from rougher runs with fewer k-points, on the structure relaxed from parallel spins. With the full k-points, and relaxed only where that promised a gain, this state lies 1.0 meV per Cr below parallel spins. Relaxing this order promised next to no gain, so its structure is the one to which the parallel start relaxed. The list leaves out further states, from −0.3 up."]}}